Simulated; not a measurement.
{"formula": "Pt8Al2Si", "space_group": "C2/m", "property": "Bader charges", "method": {"name": "r²SCAN, with Bader's analysis of the density", "program": "our DFT code", "known_error": "In our tests on over 100 crystals, our DFT code's and VASP's mean charges of an element differed by 0.01 e in the median, and by about 0.3 e at most, in perchlorates, where our DFT code's match a calculation with all the electrons."}, "notes": ["Sites are numbered by element in the order of the structure's list, and are given only where an element's atoms differ by 0.05 e or more.", "A Bader charge is not an oxidation state: in a salt it's usually smaller, and in an alloy it also counts how the atoms share the space.", "Our own script averages the atoms' charges, and gives any maximum of the density on a bond between two like atoms of a non-metal or metalloid to those atoms.", "Electrons between the atoms, as in an electride, count as an atom's unless the density has a maximum there.", "The values leave out spin–orbit coupling."], "structure": {"cell": {"a": 16.145, "b": 3.956, "c": 5.442, "beta": 106.44}, "sites": [["Pt", "4i", 0.1061, 0, 0.4179], ["Pt", "4i", 0.1446, 0, 0.9596], ["Pt", "4i", 0.2808, 0, 0.6987], ["Pt", "4i", 0.479, 0, 0.2449], ["Al", "4i", 0.3191, 0, 0.2745], ["Si", "2a", 0, 0, 0]], "relaxed_in": "r²SCAN", "starting_structure": "a calculated one from the Alexandria database"}, "values": {"mean_charges_e": {"Pt": -0.78, "Al": 2.23, "Si": 1.79}, "charges_of_unlike_sites_e": {"Pt1": -0.62, "Pt2": -1.03, "Pt3": -0.87, "Pt4": -0.61}, "mean_basin_volumes_Å3": {"Pt": 18.8, "Al": 4.6, "Si": 6.8}}, "ground_state": {"method": "r²SCAN", "program": "our DFT code", "energy_above_hull_meV_per_atom": 68, "magnetic_order": "none"}, "run_times": {"this_property": ["Our DFT code, r²SCAN single point with Bader charges (11 atoms, 630 k-points): 19 s on 16 vCPUs (AMD EPYC)."]}}